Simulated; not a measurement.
{"step": "C2H5* → C2H4* + H*", "face": "NbSi₂(10-12)", "about": "Part of a network of reactions for the thermal atomic layer deposition of NbSi2 on itself. The slab was cut from the crystal at rev-vdW-DF2's lattice (a = 4.810, c = 6.607 Å), and is 7.6 Å thick, with its lowest 52% of atoms held and Si outermost. In rev-vdW-DF2 it had the lowest surface energy, by only 1 to 3%, of 24 endings of 6 low-index faces that aren't polar, each in its smallest cell, at chemical potentials midway between those of the film's equilibria with its two neighbouring solids. In rev-vdW-DF2's tests of this slab with Cl, CO and an adatom, a finer k-mesh than the energies' moved an energy of adsorption by up to 0.006 eV (0.5%), a wider cell (where the site was the same) by 0.01 eV (1.0%), and more held layers by 0.03 eV (2.5%), where the percentages are of those energies' mean size.", "method": "Plane-wave PAW DFT in our DFT code. rev-vdW-DF2 made the structures and vibrations, from starts that learned potentials proposed, and r²SCAN+rVV10, optB88-vdW and RPBE are single points on those structures. optB88-vdW is close kin to rev-vdW-DF2, so their agreement shows little, and RPBE has no dispersion, so it binds large fragments too weakly. A star marks what is adsorbed. Each fragment is alone in its cell on a clean face, where a film that grows is crowded and rough. Energies are electronic, with no zero-point energy unless they say so. The slab is Nb27Si60, with its lowest 45 atoms held, in a cell of 1.53 nm² by 25 Å, with a dipole correction. Its k-mesh is 2×2 shifted for structures and 3×3 shifted for energies, which are extrapolated from a Gaussian smearing of 0.2 eV. Each energy had a search for lower electronic states. rev-vdW-DF2's also tested for a magnet, and the other methods have spin only where it found one. Wavenumbers are with the slab held still, so by the reduced mass the stretch of a bond to one of its atoms is too low, by up to about half where that atom is much the lighter. Reactants and products are each at their lowest found, and apart, from runs that aren't among those timed here. Atoms count as bonded within 1.22 times the sum of their covalent radii plus 0.1 Å, and hollows of different stacking aren't told apart.", "search": "The learned potential PET-MAD began 18 scans and 40 guesses with the bonds half made, and refined the lowest, which it also tried at 24 other places. Another learned potential climbed from 32 copies of the lowest tops. DFT tried 3 of the lowest paths, and a lower one may exist. Moves between sites and conformers are taken to be faster than the step. One calculator jumped between all these structures, which is the likely cause of any warning on its trajectory's energy.", "known_errors": ["Against 15 barriers of small molecules on Ru, Rh, Ir and NiAl, derived from measurements (three are those of functionals that match molecular beams, one of them RPBE), the mean absolute error was 0.41 eV (46% of the mean size) in rev-vdW-DF2, 0.50 (55%) in r²SCAN+rVV10, 0.35 (39%) in optB88-vdW and 0.16 (18%) in RPBE. On average rev-vdW-DF2 put the 7 from the gas 0.56 eV (77%) too low, the 5 splittings on the surface 0.29 eV (31%) too low and the 3 recombinations 0.28 eV (22%) too high. In rev-vdW-DF2, 29 differences between them of over 0.2 eV (0.87 on average) were 58% off, and 86% had the right sign. So rev-vdW-DF2 missed our pass mark (0.2 eV and 25%, with differences under 50% off and 85% right in sign). RPBE met it. Trends between faces are barely tested. No measured case had a halogen, a precursor or a large ligand, or was on Mo or a silicide.", "A random 162 steps were searched again on PET-MAD alone, about three times as hard and from another seed. In rev-vdW-DF2 its top was over 0.1 eV lower (about 14% of a typical barrier) in 24, and that much higher in 11. Only 10 of the lower ones were converged saddles that lead to the products, and those were at most 0.5 eV lower.", "As a test of the program alone, VASP made r²SCAN+rVV10 single points on the same structures for 1099 steps of smaller fragments without spin. Its barriers differed from our DFT code's by a mean 0.004 eV (0.6% of their mean size), and by at most 0.03."], "outcome": "The top is a saddle that was converged on DFT's forces, with a negative curvature along its mode. DFT relaxations from its two sides gave the structures before and after it. Those could stop at 0.05 eV/Å, so either may be a shelf and no true minimum.", "top_above_the_reactants_eV": {"rev-vdW-DF2": 1.44, "r²SCAN+rVV10": 1.61, "optB88-vdW": 1.49, "RPBE": 1.68, "range": "0.24 eV, 15% of their mean size (0.17 eV without RPBE)"}, "reaction_energy_eV": {"rev-vdW-DF2": 0.23, "r²SCAN+rVV10": 0.18, "optB88-vdW": 0.26, "RPBE": 0.39, "range": "0.21 eV, 79% of their mean size (0.08 eV without RPBE)", "signs": "agree"}, "rates": {"about": "By transition-state theory, at kT/h over the highest in free energy of the top and the two sides, with no tunnelling, diffusion or count of equivalent paths. Where two fragments meet, a constant is per site, and is to be multiplied by both coverages. The adsorbate's atoms vibrate harmonically on a rigid slab, with imaginary modes and those under 50 cm⁻¹ raised to that, which understates the entropy of what is loosely bound.", "°C": [200, 300, 400], "forward": {"rev-vdW-DF2_zero_point_change_to_the_top_eV": -0.18, "rev-vdW-DF2_prefactor_over_the_top_at_300_°C_per_s": "2.7e+12", "log10_rate_constant_per_s": {"rev-vdW-DF2": [-1.1, 1.3, 3.0], "r²SCAN+rVV10": [-2.8, -0.1, 1.8], "optB88-vdW": [-1.5, 1.0, 2.7], "RPBE": [-3.6, -0.7, 1.3], "range": [2.5, 2.0, 1.7], "range_without_RPBE": [1.7, 1.4, 1.2]}}, "backward": {"rev-vdW-DF2_zero_point_change_to_the_top_eV": -0.06, "rev-vdW-DF2_prefactor_over_the_top_at_300_°C_per_s": "1.8e+13", "log10_rate_constant_per_s": {"rev-vdW-DF2": [0.9, 3.1, 4.7], "r²SCAN+rVV10": [-1.4, 1.3, 3.1], "optB88-vdW": [0.8, 3.1, 4.7], "RPBE": [0.1, 2.5, 4.2], "range": [2.3, 1.8, 1.6], "range_without_RPBE": [2.3, 1.8, 1.6]}}}, "in_rev-vdW-DF2": {"apart": {"C2H5*": "C to 1 Nb and 1 Si; H to 1 Nb", "C2H4*": "C to 1 Si (×2)", "H*": "H to 1 Nb and 1 Si"}, "along_the_path": {"before": {"eV_against_the_top_on_the_structures_mesh": -1.25, "parting_C4–H7_Å": 1.1, "bonded": "C to 1 Si"}, "top": {"eV_against_the_top_on_the_structures_mesh": 0.0, "parting_C4–H7_Å": 1.78, "bonded": "C to 1 Si; C to 1 Nb; H to 2 Nb"}, "after": {"eV_against_the_top_on_the_structures_mesh": -0.11, "parting_C4–H7_Å": 2.32, "bonded": "C to 1 Si; C to 1 Nb; H to 2 Nb"}}, "at_the_top": {"bonds_to_the_slab_Å": {"C1–Si(s)": [1.91], "C4–Nb(s)": [2.44], "H7–Nb(s)": [1.89, 2.06]}, "own_bonds_Å": {"C1–H2": 1.1, "C1–H3": 1.1, "C1–C4": 1.5, "C4–H5": 1.09, "C4–H6": 1.11}, "bader_charge_e": -1.07, "bader_charges_e": {"C1": -0.63, "H2": 0.03, "H3": 0.02, "C4": -0.25, "H5": 0.02, "H6": 0.02, "H7": -0.27}, "work_function_eV": {"clean": 4.98, "with_it": 4.74}, "d_band_centre_of_the_bonded_atoms_when_clean_eV": 0.6, "largest_move_of_a_slab_atom_Å": 0.25, "wavenumbers_cm-1": "676i 138 187 199 290 477 579 657 732 879 1000 1037 1072 1180 1352 1371 1397 2891 2918 2981 3031", "structure_Å": "C1 0.00 0.00 1.42; H2 0.94 -0.43 1.82; H3 -0.33 0.80 2.10; C4 -1.04 -1.05 1.12; H5 -2.04 -0.79 1.47; H6 -0.80 -2.07 1.46; H7 -1.90 -0.76 -0.40; Si(s) 0.41 0.66 -0.32; Nb(s) -0.65 -1.99 -1.09; Nb(s) -3.60 -0.80 -1.56"}}, "run_times": ["a search for a fragment's poses with the learned potential PET-MAD (94 atoms): 132 s on 16 vCPUs (AMD EPYC).", "a search for a step's saddles with the learned potential PET-MAD (94 atoms): 876 s on 16 vCPUs (AMD EPYC).", "rev-vdW-DF2 search for a saddle and its ends in our DFT code, with the learned potential PET-MAD choosing the steps, 2 runs (94 atoms): 455 to 798 s each on 16 vCPUs (AMD EPYC, Intel Xeon).", "rev-vdW-DF2 relaxation of a slab in our DFT code (87 atoms): 33 s on 16 vCPUs (AMD EPYC).", "rev-vdW-DF2 single point on a slab in our DFT code, with a search for lower electronic states, 3 runs (87 to 94 atoms): 16 to 340 s each on 16 vCPUs (AMD EPYC, Intel Xeon).", "r²SCAN+rVV10 single point on a slab in our DFT code, with a search for lower electronic states, 2 runs (87 to 94 atoms): 89 to 148 s each on 16 vCPUs (AMD EPYC).", "optB88-vdW single point on a slab in our DFT code, with a search for lower electronic states, 2 runs (87 to 94 atoms): 48 to 59 s each on 16 vCPUs (AMD EPYC).", "RPBE single point on a slab in our DFT code, with a search for lower electronic states, 2 runs (87 to 94 atoms): 24 to 78 s each on 16 vCPUs (AMD EPYC, Intel Xeon).", "searches for saddles and their ends with a learned potential, and not DFT (94 atoms): 13 s on one shared H100.", "rev-vdW-DF2 force constants of an adsorbate by finite differences in our DFT code, 2 runs (94 atoms): 602 to 623 s each on 16 vCPUs (AMD EPYC, Intel Xeon)."]}